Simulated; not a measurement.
{"material": "amorphous SiO₂/largely crystalline HfO₂ with an oxide layer of 75% Eu and 25% U", "family": "dipole layers between amorphous silica and largely crystalline hafnia", "design": {"dopant": "Eu", "codopant": "U", "share": 25}, "added_cations_1e14_per_cm2": {"Eu": 5.44, "U": 1.81}, "method": "Learned potentials made this structure. NEP89 quenched the two films, and PET-MAD relaxed them, and then, with every mass set to 25 u, melted the middle of the stack at 5000 K, held it at 3200 K for 4.5 ps, cooled it to 1400 K in 9 ps and then to 100 K, and relaxed it. r²SCAN in VASP at 420 eV (PAW, Γ point, dipole correction) then relaxed it for up to 12 steps, towards 0.12 eV/Å. Atoms tagged 0 stayed where the potentials put them, and those tagged 2 moved as one body. A threshold shift is the vacuum step of a blank, which is the same stack with a layer of HfO₂, less this stack's. The learned potential is poor for open 4f shells, so it melted Y in place of Eu, and only the DFT relaxation tells the two apart. There Eu is trivalent, with its 4f electrons held in the core, so their levels are left out of the gap. Our DFT code has no PAW file of Eu, Gd or Yb with 4f in the core, so VASP calculated these cells. The undoped ones are our DFT code's.", "check_against_measurements": "This method missed its check: for six elements, differences between mean shifts were 0.32 V off, where 0.25 was allowed and predicting no change gives 0.44. That supports a large change's direction, and not its size. The other quantities are unchecked. No measured shift was compared for Eu. No measured shift was compared for U.", "limits": "There is no silicon channel, gate metal or fixed charge, and the layer was put at the interface by hand. The potentials have no explicit long-range electrostatics. PET-MAD's energies favour large dipoles more than r²SCAN's do, so it probably exaggerates differences between layers. The slab's free faces can set its gap. The melt's height is fixed by an assumed volume for each oxide, which the added thickness mostly repeats.", "note": "This is one small glass. Its step scatters from glass to glass by 0.6 to 1.2 V, depending on the layer, so only the mean of many is a prediction. A state's shares are of its weight inside VASP's PAW spheres, and another division would give other shares.", "zero_of_the_shifts": "The blank only adds HfO₂ to HfO₂, which should shift nothing, yet its vacuum step lies 0.26 ± 0.05 V from that of the stack with no layer, for an unknown cause. So the zero of these shifts is unsure by about that much, and those from the blank were mostly more negative than the measured ones.", "threshold_shift_of_all_cells_V": {"mean": -0.337, "standard_error": 0.071, "cells": 123, "mean_from_the_stack_with_no_layer": -0.099}, "r2SCAN": {"vacuum_step_hafnia_less_silica_eV": -0.273, "slab_gap_eV": 1.051, "highest_filled_state_shares": {"O": 0.9, "Si": 0.0, "Hf": 0.04, "Eu": 0.06, "U": 0.0}, "lowest_empty_state_shares": {"O": 0.03, "Si": 0.0, "Hf": 0.0, "Eu": 0.0, "U": 0.96}, "threshold_shift_V": -1.287, "largest_force_left_eV_per_angstrom": 0.381, "dopants": {"Eu": {"effective_coordination_number": 4.97, "oxygen_bond_angstrom": 2.297, "share_of_its_oxygens_on_Si": 0.3, "share_of_its_oxygens_on_Hf": 0.7}, "U": {"effective_coordination_number": 4.95, "oxygen_bond_angstrom": 2.033, "share_of_its_oxygens_on_Si": 0.36, "share_of_its_oxygens_on_Hf": 0.45}}, "Si_O_Si_bridges": 40, "oxygens_on_one_Si": 16, "O_O_bonds": 0}, "structure_from_the_learned_potentials": {"cell_angstrom": [10.5, 10.5, 30.0], "elements": "O O Si O O O O Si Si O O Si O O O Si O O Si Si Si O O Si O O O Si O O Si Si O O O O O Si Si O O O Si Si O O Si O O Si O O O O O O O O O Si O Si Si O O O O Si Si O O Si O Hf O Hf O Hf Hf O O Hf Hf O O O O Hf O O O O O O O Hf O Hf O Hf O Hf O O Hf O O Hf O O O Hf O Hf O O O O O Hf O O O Hf O O O O Hf Hf O Hf Hf Hf O O O Hf O O O O O Hf Eu Eu O O O O O O O O U O O O O O O Eu U Eu Eu O Eu", "tags": "01110100010100111001001000001100110001001010111011101010000110101111011111221112112122221122211211111212211122222222111112111212122112122221122211111111111111111111111", "positions_angstrom": [[2.293, 9.936, 7.441], [7.785, 0.695, 10.379], [5.341, 5.842, 17.35], [3.104, 5.1, 11.178], [10.026, 10.475, 7.646], [9.106, 8.092, 11.582], [7.614, 9.796, 6.337], [3.198, 8.731, 6.847], [0.568, 2.601, 8.914], [4.536, 1.639, 12.913], [9.346, 1.275, 5.549], [3.964, 1.365, 11.45], [1.461, 1.271, 8.922], [9.196, 4.045, 5.681], [7.564, 1.597, 15.156], [6.633, 6.348, 9.994], [9.908, 5.586, 12.124], [6.15, 9.936, 8.493], [1.002, 10.329, 8.34], [7.764, 6.569, 14.523], [3.392, 6.002, 7.723], [3.493, 7.612, 7.999], [6.836, 7.234, 13.362], [0.441, 7.893, 6.046], [5.853, 1.203, 6.531], [0.282, 7.858, 7.688], [1.754, 5.787, 7.789], [6.083, 5.442, 6.988], [6.388, 7.9, 10.465], [5.131, 0.311, 10.774], [0.398, 6.431, 8.498], [9.341, 2.633, 6.47], [8.183, 6.001, 10.227], [3.809, 2.671, 10.488], [2.081, 8.043, 5.774], [0.166, 2.857, 7.372], [4.703, 9.292, 6.365], [3.082, 4.032, 9.961], [6.062, 10.117, 6.876], [10.09, 9.16, 5.465], [0.123, 1.817, 17.4], [6.029, 2.026, 8.992], [4.424, 5.643, 11.962], [9.2, 10.286, 6.241], [0.98, 9.548, 9.796], [1.536, 3.731, 9.553], [1.132, 10.259, 11.256], [9.614, 5.577, 7.903], [10.182, 0.534, 11.599], [4.4, 4.365, 14.904], [9.756, 2.443, 9.866], [6.267, 6.156, 8.431], [4.559, 4.895, 13.358], [4.55, 5.86, 6.522], [2.519, 0.602, 11.423], [10.116, 6.56, 5.534], [7.469, 5.895, 6.215], [5.995, 3.833, 6.992], [8.076, 2.392, 7.45], [6.327, 0.588, 9.662], [4.315, 4.922, 18.217], [9.087, 5.544, 6.326], [9.014, 1.601, 11.045], [3.85, 4.76, 8.692], [1.137, 9.236, 12.508], [6.875, 5.608, 17.855], [5.699, 5.434, 10.965], [9.447, 6.653, 11.013], [6.465, 2.39, 7.474], [8.53, 2.471, 12.305], [0.278, 6.649, 10.046], [10.481, 5.87, 13.608], [6.483, 4.002, 20.888], [8.293, 9.985, 19.712], [4.626, 0.222, 22.525], [8.118, 1.484, 24.104], [9.361, 6.992, 14.21], [0.9, 5.494, 20.329], [6.728, 8.705, 17.185], [6.364, 2.635, 24.533], [4.422, 2.296, 19.888], [8.617, 3.157, 14.216], [9.864, 4.069, 23.002], [7.797, 10.445, 17.651], [4.625, 5.472, 22.52], [9.871, 0.193, 24.478], [1.114, 0.227, 22.521], [4.62, 6.731, 24.102], [4.867, 9.876, 18.63], [9.21, 3.913, 16.353], [9.873, 7.885, 24.531], [8.121, 8.2, 22.718], [4.623, 8.199, 22.713], [6.851, 1.089, 20.16], [9.38, 1.255, 19.983], [4.619, 1.484, 24.104], [10.219, 9.633, 18.466], [4.573, 4.33, 20.09], [10.166, 6.51, 17.021], [3.721, 9.855, 16.818], [10.423, 4.388, 14.23], [1.115, 1.484, 24.103], [5.291, 6.366, 20.188], [1.115, 2.951, 22.712], [1.117, 6.735, 24.098], [3.128, 9.502, 20.842], [5.016, 7.483, 17.547], [0.372, 2.381, 19.306], [6.374, 0.194, 24.476], [4.618, 2.946, 22.71], [2.867, 5.442, 24.464], [9.871, 9.322, 23.005], [8.114, 5.477, 22.521], [2.866, 4.065, 22.999], [8.115, 2.95, 22.714], [1.109, 5.475, 22.518], [10.123, 1.891, 14.804], [7.726, 8.168, 18.861], [6.496, 9.163, 20.893], [9.14, 0.848, 16.344], [2.882, 4.055, 15.298], [2.868, 7.882, 24.53], [2.682, 4.448, 20.785], [4.896, 0.473, 20.332], [1.677, 1.055, 19.745], [6.368, 5.442, 24.477], [5.603, 9.878, 15.954], [6.368, 7.884, 24.535], [5.307, 1.181, 14.746], [6.374, 9.317, 23.007], [8.126, 0.226, 22.523], [1.146, 9.652, 19.951], [8.014, 2.683, 20.54], [6.366, 4.069, 23.004], [8.4, 3.455, 18.766], [9.866, 2.636, 24.531], [2.868, 0.193, 24.472], [8.12, 6.732, 24.106], [2.867, 2.634, 24.529], [0.718, 4.342, 18.596], [9.818, 9.212, 20.906], [1.12, 8.202, 22.708], [9.864, 5.443, 24.474], [2.871, 9.318, 23.004], [0.992, 3.303, 15.842], [0.594, 8.483, 16.867], [1.376, 6.59, 13.809], [5.364, 3.086, 15.109], [7.689, 4.974, 14.421], [9.375, 6.048, 19.754], [9.793, 9.683, 15.505], [7.478, 7.439, 15.868], [4.624, 9.541, 13.505], [5.054, 5.589, 15.781], [9.045, 5.155, 17.871], [2.503, 8.768, 15.643], [9.974, 3.697, 20.907], [1.688, 7.22, 19.898], [7.352, 9.965, 12.984], [2.309, 9.168, 18.211], [4.246, 7.262, 12.208], [2.712, 8.189, 13.589], [5.953, 8.775, 12.287], [3.866, 7.86, 19.561], [9.466, 9.305, 13.283], [3.624, 1.036, 15.861], [7.312, 6.899, 20.594]]}, "structure_after_r2SCAN": {"cell_angstrom": [10.5, 10.5, 30.0], "elements": "O O Si O O O O Si Si O O Si O O O Si O O Si Si Si O O Si O O O Si O O Si Si O O O O O Si Si O O O Si Si O O Si O O Si O O O O O O O O O Si O Si Si O O O O Si Si O O Si O Hf O Hf O Hf Hf O O Hf Hf O O O O Hf O O O O O O O Hf O Hf O Hf O Hf O O Hf O O Hf O O O Hf O Hf O O O O O Hf O O O Hf O O O O Hf Hf O Hf Hf Hf O O O Hf O O O O O Hf Eu Eu O O O O O O O O U O O O O O O Eu U Eu Eu O Eu", "tags": "01110100010100111001001000001100110001001010111011101010000110101111011111221112112122221122211211111212211122222222111112111212122112122221122211111111111111111111111", "positions_angstrom": [[2.293, 9.936, 7.441], [7.796, 0.64, 10.334], [5.18, 5.324, 17.292], [3.102, 5.073, 11.156], [10.026, 10.475, 7.646], [9.124, 8.052, 11.684], [7.614, 9.796, 6.337], [3.198, 8.731, 6.847], [0.568, 2.601, 8.914], [4.43, 1.514, 12.934], [9.346, 1.275, 5.549], [3.933, 1.306, 11.436], [1.461, 1.271, 8.922], [9.196, 4.045, 5.681], [7.273, 1.252, 15.078], [6.652, 6.292, 9.994], [9.935, 5.514, 12.152], [6.15, 9.936, 8.493], [1.002, 10.329, 8.34], [7.602, 6.359, 14.529], [3.392, 6.002, 7.723], [3.493, 7.612, 7.999], [6.793, 7.064, 13.276], [0.441, 7.893, 6.046], [5.853, 1.203, 6.531], [0.282, 7.858, 7.688], [1.754, 5.787, 7.789], [6.083, 5.442, 6.988], [6.318, 7.834, 10.46], [5.126, 0.292, 10.765], [0.398, 6.431, 8.498], [9.341, 2.633, 6.47], [8.201, 6.004, 10.258], [3.791, 2.636, 10.496], [2.081, 8.043, 5.774], [0.166, 2.857, 7.372], [4.703, 9.292, 6.365], [3.08, 3.999, 9.948], [6.062, 10.117, 6.876], [10.09, 9.16, 5.465], [0.003, 1.257, 17.308], [6.029, 2.026, 8.992], [4.467, 5.495, 11.936], [9.2, 10.286, 6.241], [0.975, 9.509, 9.768], [1.534, 3.728, 9.546], [1.118, 10.202, 11.234], [9.614, 5.577, 7.903], [10.192, 0.527, 11.532], [4.247, 4.062, 14.768], [9.739, 2.451, 9.847], [6.267, 6.156, 8.431], [4.593, 4.654, 13.27], [4.55, 5.86, 6.522], [2.502, 0.536, 11.372], [10.116, 6.56, 5.534], [7.469, 5.895, 6.215], [5.995, 3.833, 6.992], [8.076, 2.392, 7.45], [6.319, 0.58, 9.661], [4.205, 4.303, 18.122], [9.087, 5.544, 6.326], [8.998, 1.573, 10.995], [3.85, 4.76, 8.692], [1.111, 9.189, 12.499], [6.746, 5.016, 17.671], [5.726, 5.324, 10.922], [9.47, 6.625, 11.08], [6.465, 2.39, 7.474], [8.427, 2.367, 12.262], [0.267, 6.636, 10.053], [10.328, 5.621, 13.72], [6.259, 3.316, 20.813], [8.158, 9.418, 19.642], [4.394, -0.456, 22.444], [7.886, 0.806, 24.022], [9.207, 6.717, 14.324], [0.709, 4.871, 20.279], [6.36, 8.389, 17.207], [6.132, 1.957, 24.451], [4.268, 1.652, 19.805], [8.39, 2.901, 14.23], [9.633, 3.392, 22.92], [7.594, 10.043, 17.605], [4.394, 4.794, 22.438], [9.64, -0.484, 24.397], [0.883, -0.45, 22.439], [4.388, 6.054, 24.02], [4.656, 9.347, 18.561], [8.973, 3.111, 16.251], [9.642, 7.207, 24.45], [7.89, 7.522, 22.636], [4.391, 7.521, 22.631], [6.687, 0.473, 20.124], [9.217, 0.68, 19.921], [4.387, 0.806, 24.023], [9.981, 9.034, 18.478], [4.371, 3.683, 20.004], [9.9, 5.864, 16.896], [3.354, 9.722, 16.899], [10.22, 4.084, 14.24], [0.884, 0.807, 24.021], [5.116, 5.669, 20.12], [0.883, 2.274, 22.63], [0.886, 6.057, 24.016], [2.877, 8.902, 20.797], [4.895, 6.93, 17.598], [0.185, 1.805, 19.226], [6.143, -0.484, 24.394], [4.386, 2.268, 22.628], [2.636, 4.764, 24.382], [9.639, 8.644, 22.923], [7.882, 4.8, 22.439], [2.635, 3.387, 22.917], [7.884, 2.273, 22.632], [0.878, 4.797, 22.436], [9.849, 1.373, 14.558], [7.447, 7.71, 18.758], [6.164, 8.554, 20.83], [8.825, 0.587, 16.334], [2.701, 3.704, 14.929], [2.637, 7.204, 24.448], [2.459, 3.785, 20.677], [4.749, -0.156, 20.322], [1.488, 0.488, 19.656], [6.137, 4.764, 24.396], [5.198, 9.632, 16.01], [6.137, 7.206, 24.453], [5.073, 0.919, 14.776], [6.142, 8.64, 22.925], [7.894, -0.451, 22.441], [0.942, 9.103, 19.935], [7.817, 2.072, 20.483], [6.135, 3.391, 22.922], [8.209, 2.825, 18.68], [9.634, 1.958, 24.45], [2.637, -0.485, 24.39], [7.888, 6.054, 24.024], [2.636, 1.956, 24.448], [0.49, 3.767, 18.517], [9.59, 8.58, 20.851], [0.889, 7.524, 22.626], [9.633, 4.766, 24.392], [2.64, 8.64, 22.923], [0.95, 2.652, 15.603], [0.313, 7.978, 16.762], [1.204, 6.364, 14.041], [5.218, 2.821, 15.121], [7.518, 4.743, 14.456], [9.177, 5.427, 19.624], [9.525, 9.406, 15.563], [7.137, 7.216, 15.824], [4.524, 9.43, 13.483], [4.755, 5.279, 15.727], [8.864, 4.498, 17.779], [2.287, 8.666, 15.62], [9.76, 3.095, 20.827], [1.478, 6.576, 19.818], [7.171, 9.862, 12.976], [2.055, 8.674, 18.189], [4.267, 7.114, 12.235], [2.572, 7.94, 13.61], [5.851, 8.629, 12.292], [3.664, 7.237, 19.524], [9.414, 9.493, 13.333], [3.295, 0.897, 15.865], [7.139, 6.318, 20.515]]}, "run_times": ["melt and quench of 2 cells with the learned potential PET-MAD, 64 runs (167 atoms): 3,577 to 6,317 s each on 4 vCPUs (AMD EPYC, Intel Xeon).", "r²SCAN relaxation in VASP, 128 runs (167 atoms): 1,064 to 16,756 s each on 16 vCPUs (AMD EPYC, Intel Xeon).", "HSE06 single point in VASP, 4 runs (167 atoms): 1,799 to 2,546 s each on 16 vCPUs (AMD EPYC)."]}